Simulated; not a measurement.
{"material": "amorphous Si₆₀Al₂₇B₁₃ oxide", "nominal_atomic_percent": {"Al": 9.64, "B": 4.64, "O": 64.29, "Si": 21.43}, "how_its_cells_were_made": "The learned potential PET-MAD-S 1.6 cooled 6 melts of about 98 atoms (starting temperature 4000 to 4500 K) at 110 to 120 K/ps, with its pressure corrected to DFT's, to 45% of their starting temperature, and then to 300 K in a few ps. VASP, in r²SCAN+rVV10 without spin, then relaxed each glass's atoms and volume at 0 K. Springs kept the hot anions from pairing. So fast a quench leaves more disorder than a real glass has, and the composition may really crystallise or unmix.", "cell": "Number 4 of 5. One cell's values scatter about the glass's.", "atoms_in_the_cell": {"Al": 9, "B": 5, "O": 63, "Si": 21}, "structure": {"method": "A learned potential's quench, last relaxed in r²SCAN+rVV10 by our DFT code.", "cubic_cell_side_angstrom": 11.233, "positions_angstrom": {"Al": [[10.15, 2.63, 1.31], [3.09, 2.36, 8.76], [5.49, 1.43, 5.48], [5.72, 4.7, 1.22], [1.87, 5.13, 9.85], [4.31, 2.02, 2.38], [4.68, 6.19, 9.9], [4.88, 7.96, 7.47], [0.36, 5.41, 1.52]], "B": [[0.87, 3.37, 10.81], [7.55, 1.8, 0.15], [10.67, 9.76, 11.06], [8.31, 6.15, 4.8], [3.02, 5.8, 7.53]], "O": [[9.12, 8.72, 2.82], [8.72, 2.39, 0.4], [3.01, 10.44, 6.45], [3.06, 9.53, 10.76], [4.24, 6.34, 8.11], [7.37, 4.72, 1.64], [9.09, 8.63, 7.78], [0.6, 9.08, 0.11], [0.28, 2.42, 0.22], [5.14, 3.16, 1.54], [6.42, 2.83, 5.8], [1.94, 3.31, 9.88], [6.56, 7.94, 7.45], [10.5, 1.97, 2.86], [6.57, 2.3, 10.56], [8.86, 6.79, 1.13], [11.14, 6.92, 2.22], [4.58, 3.21, 9.03], [5.71, 4.91, 10.56], [1.94, 5.86, 8.34], [9.05, 3.5, 6.22], [4.96, 0.36, 2.09], [5.51, 10.32, 10.88], [8.39, 7.14, 5.73], [2.59, 2.15, 2.37], [3.15, 5.88, 10.79], [3.9, 8.06, 6.07], [2.17, 10.21, 1.98], [8.4, 6.2, 8.19], [2.95, 5.17, 6.33], [4.66, 6.02, 1.64], [8.93, 0.1, 7.81], [4.45, 9.58, 8.45], [5.09, 7.83, 10.15], [4.38, 9.77, 4.14], [8.76, 0.08, 3.02], [10.04, 4.45, 1.53], [9.83, 0.84, 5.27], [10.25, 9.87, 9.77], [5.08, 0.64, 6.97], [7.5, 5.06, 4.95], [6.37, 9.75, 2.24], [2.6, 7.73, 1.32], [1.95, 9.15, 4.44], [0.58, 4.8, 10.97], [11.12, 10.24, 3.22], [1.88, 3.21, 4.73], [8.65, 5.04, 10.54], [2.04, 5.22, 1.88], [3.19, 0.63, 8.83], [6.32, 0.27, 4.44], [4.13, 1.83, 4.27], [11.03, 10.46, 7.2], [9.91, 10.31, 0.83], [7.29, 0.58, 0.74], [0.38, 4.3, 6.52], [2.48, 2.78, 7.22], [1.77, 0.51, 4.23], [7.2, 3.95, 8.63], [10.86, 1.94, 7.37], [9.08, 6.24, 3.69], [9.94, 4.09, 8.56], [8.23, 2.56, 3.97]], "Si": [[9.72, 10.16, 2.44], [7.76, 3.48, 5.24], [8.07, 7.48, 7.28], [3.91, 11.05, 7.65], [5.56, 10.57, 3.42], [1.45, 10.35, 3.45], [6.02, 3.5, 9.64], [8.66, 5.21, 0.89], [8.54, 4.81, 8.97], [1.92, 3.86, 6.21], [2.45, 1.94, 3.95], [3.3, 9.32, 5.29], [9.34, 1.38, 3.81], [2.07, 9.15, 0.77], [10.37, 3.47, 7.13], [9.59, 7.22, 2.52], [10.17, 0.59, 6.81], [6.09, 10.85, 1.04], [4.51, 9.32, 10.12], [9.81, 9.98, 8.22], [3.13, 6.2, 1.26]]}}, "density": {"method": "The volume that VASP's r²SCAN+rVV10 gave after the learned potential's quench.", "known_error": "It was 4% from the measured density (root mean square) in 45 oxide glasses and dense films.", "g_per_cm3": 2.22}, "thermal_conductivity": {"method": "Calculated by the harmonic theory of Allen and Feldman, in r²SCAN+rVV10 without spin, by our plane-wave PAW DFT code. That relaxed the cell's atoms again at its volume, to 0.003 eV/Å, and found its force constants by perturbation theory, at 500 eV and Γ. They were interpolated to 4×4×4 wavevectors, with the long-ranged forces of the Born charges. A mode's diffusivity sums its couplings to the others by the heat flux, and we gave that sum's delta function a Gaussian's standard deviation of 1.6 meV, which is four spacings of the lower half of the modes. The modes have Bose–Einstein statistics, and the structure is frozen at every temperature. Anharmonicity, the long free paths of sound waves, any electrons' heat and a film's interfaces are left out.", "known_error": "It usually reads low, and it failed its check on films. For about 55 bulk oxide glasses at room temperature, it gave a median 0.8 of the measured value, and 0.65 to 1.1 for eight in ten. About a quarter of those were measured as diffusivities, which we multiplied by our own heat capacities. For 19 oxide and nitride films the median was 0.8 too, but that range was 0.5 to 1.6, and it predicted the changes between one laboratory's films no better than assuming none. In–Zn and In–Ga–Zn oxides read 0.45 to 0.75, and no oxide of Hf or Zr could be checked. Other temperatures are nearly unchecked, and the cold values can be much lower still, as Si₃N₄'s was at 100 K.", "cautions": ["Some of these results are doubtful; see the notes after them."], "at_300_k_w_per_m_k": 0.842, "along_x_y_and_z_at_300_k_w_per_m_k": [0.739, 0.909, 0.877], "by_temperature_w_per_m_k": {"100 K": 0.423, "150 K": 0.583, "200 K": 0.696, "250 K": 0.779, "300 K": 0.842, "400 K": 0.929, "500 K": 0.984, "600 K": 1.02}, "notes_on_the_results": {"cautions": ["In this cell, some interpolated modes away from Γ are imaginary, and are left out."]}}, "dielectric_response": {"method": "Perturbation theory in r²SCAN+rVV10 by our DFT code, on a shifted 2×2×2 mesh, with the ions' part from the harmonic modes at Γ. One soft mode can dominate that part in a cell.", "known_error": "These weren't themselves checked against measurements. In 356 oxide cells both constants were a median 2% above those of a method in VASP, whose static constant erred by about 25% against measured oxides. That one was 1.6 to 1.8 times too high for five of nine films with much La or Zr, and only 0.4 to 0.6 of the four highest measured constants, those of Nb₂O₅, SrTa₂O₆, LaLuO₃ and a bismuth borate.", "electronic_dielectric_constant": 2.19, "static_dielectric_constant": 4.09, "mean_born_charges_e": {"Al": 2.58, "B": 2.23, "O": -1.6, "Si": 3.15}}, "notes_on_the_results": {"remarks": ["One melt gave no relaxation. The relaxation stalled."]}, "run_times": ["r²SCAN+rVV10 relaxation, perturbation theory with a field and Allen–Feldman sums in our DFT code (98 atoms): 389 s on 16 vCPUs (AMD EPYC)."]}